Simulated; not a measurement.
{"formula": "PrHo3S6", "space_group": "P2_1/m", "property": "point defect", "of": {"defect": "S vacancy", "site": ["S", "2e", 0.4778, 0.25, 0.1115]}, "method": {"name": "HSE06 supercell at one k-point, with the atoms held where r²SCAN left them after a search in PBEsol, and corrected for its size", "program": "VASP 6.6.1, with our DFT code for the band gap and the permittivities, and pydefect 0.10.1 for the correction", "known_error": "Seven anion vacancies' levels were 0.5 eV from measured ones on average."}, "notes": ["A shallow level's depth isn't the hybrid's own, since the model takes its mass and permittivity from the study in r²SCAN.", "The remaining notes are on the crystal's structure and ground state.", "Pr and Ho are calculated as trivalent, with their 4f electrons held in the core, so those moments and levels are left out. Their PAW files are pslibrary's, regenerated with an added f projector that was set by agreement with VASP.", "The gap in r²SCAN is typically 20 to 30% too narrow, by our tests."], "caution": "Some of these results are doubtful; see the notes after them.", "structure": {"cell": {"a": 11.043, "b": 3.979, "c": 11.321, "beta": 108.8}, "sites": [["Pr", "2e", 0.0497, 0.25, 0.1954], ["Ho", "2e", 0.1615, 0.25, 0.5871], ["Ho", "2e", 0.4421, 0.25, 0.3328], ["Ho", "2e", 0.6797, 0.25, 0.0019], ["S", "2e", 0.1195, 0.25, 0.9635], ["S", "2e", 0.3943, 0.25, 0.558], ["S", "2e", 0.4778, 0.25, 0.1115], ["S", "2e", 0.7332, 0.25, 0.7715], ["S", "2e", 0.8024, 0.25, 0.2514], ["S", "2e", 0.918, 0.25, 0.5928]], "relaxed_in": "r²SCAN", "starting_structure": "a calculated one from the Materials Project"}, "values": {"host_band_gap_eV": 1.79, "stable_charges": [2, 1, 0], "further_charges_may_be_stable": true, "transition_levels": [{"charges": "+2/+1", "above_valence_band_eV": 1.63, "below_conduction_band_eV": 0.16, "kind": "shallow donor"}, {"charges": "+1/0", "above_valence_band_eV": 1.75, "below_conduction_band_eV": 0.04, "kind": "shallow donor"}]}, "ground_state": {"method": "r²SCAN", "program": "our DFT code", "energy_above_hull_meV_per_atom": 0, "magnetic_order_without_4f_moments": "none"}, "notes_on_the_results": {"notes": ["Charges from +2 to 0 were calculated, in a supercell of 60 atoms whose images lie 11.0 Å apart. There, at one mean-value k-point, away from Γ, VASP relaxed seven defect structures with PBEsol, and then, with r²SCAN, the best at each charge that the defect held. A relaxation stops, often at its first step in the second functional, once it is predicted to gain under 4 meV more in the first or 8 meV in the second, and that gain is counted. One that runs out of steps may have up to 50 meV left. The size correction (after Kumagai and Oba) uses a static permittivity of 14.3 to 17.0 by axis. Of three sites it is on the one that is lowest at a charge of +2, by 0.33 and 0.92 eV in PBEsol. Its other charges were started only there, and on another site its levels may differ. Of the six sites that S has, only three were calculated.", "VASP then ran HSE06 on two of the defect's structures and on the perfect cell, with the atoms held. Those are the states that were stable in r²SCAN or might become so, and the hybrid hasn't tested any other charge. The valence-band top is the perfect cell's highest level, moved by r²SCAN's step from its k-point to the true top, and the gap of 1.8 eV is HSE06's by our DFT code. The 4f electrons of Pr and Ho are held in the core, so any band edge, level or trapping that they would bring is left out.", "As the Fermi level rises through the gap, the defect's charge goes from +2 to +1, then 0. (+2/+1) is shallow: no deeper state of its electron was found, and a hydrogen-like model with a calculated band mass of 0.69 free-electron masses binds it by roughly 0.16 eV. (+1/0) is shallow: no deeper state of its electron was found, and a hydrogen-like model with a calculated band mass of 0.69 free-electron masses binds it by roughly 0.039 eV. No negative state was found to be stable in the gap.", "Counting from the valence-band top, the study from r²SCAN's energies, in the same gap, has (+2/+1) shallow, about 0.16 eV from the conduction-band bottom by a hydrogen-like model; (+1/0) shallow, about 0.039 eV from the conduction-band bottom by a hydrogen-like model.", "At a charge of +2, its 4 nearest Ho (at first 2.66 to 2.88 Å away) move about 0.3 Å outwards.", "In HSE06 some of the charge is in a band at a charge of +1, so that state is left out.", "No run was made at a negative charge, since the search stops where PBEsol shows no level of the defect's own for more electrons, so such a state isn't ruled out.", "These further numbers aren't settled. A state at a charge of +1 isn't counted, since some of the charge is in a band. If it is counted, then by HSE06's own states, at +2 and +1, (+2/+1) lies 0.16 eV below the conduction-band bottom. The energy of so spread an electron depends on the cell. At its one k-point, the perfect crystal's lowest empty level lies 0.26 eV above the conduction-band bottom, and the electron gains up to 0.09 eV by exchange with itself."]}, "run_times": {"this_property": ["Our DFT code, r²SCAN single point (20 atoms, 20 k-points): 22 s on 4 vCPUs (Intel Xeon).", "Our DFT code, HSE06 single point (20 atoms, 36 k-points): 8.8 min on 32 vCPUs (Intel Xeon).", "Our DFT code, r²SCAN single point with band energies (20 atoms, 48 k-points, bands at 4 k-points): 11 s on 16 vCPUs (Intel Xeon).", "Our DFT code, r²SCAN DFPT Γ-point phonons, permittivity and Born charges with their ground state (20 atoms, 48 k-points, 336-point k-mesh for the field's response in a reduced basis): 14 min on 16 vCPUs (AMD EPYC).", "pydefect, finite-size charge corrections, 8 runs: 2 to 3 s each on 4 vCPUs, summing to 19 s.", "Its runs, timed or not, include those on the perfect crystal, and the semilocal search for the defect's structures."]}}